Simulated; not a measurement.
{"material": "amorphous Sb₄₃Ge₁₁Se₂₅Te₂₁", "nominal_atomic_percent": {"Ge": 11.0, "Sb": 43.0, "Se": 25.0, "Te": 21.0}, "how_its_cells_were_made": "A learned potential (a NEP) cooled 6 melts of about 100 atoms (starting temperature 1200 K) at 0.7 to 6.3 K/ps, under 0.3 GPa, and another, PET-MAD, annealed them. VASP, in r²SCAN+rVV10 without spin, then relaxed each glass's atoms and volume at 0 K. The melts were cooled under a load, which was chosen to bring six trial glasses near their measured densities. So fast a quench leaves more disorder than a real glass has, and the composition may really crystallise or unmix.", "cell": "Number 3 of 6. One cell's values scatter about the glass's.", "atoms_in_the_cell": {"Ge": 11, "Sb": 42, "Se": 25, "Te": 21}, "structure": {"method": "A learned potential's quench, last relaxed in r²SCAN+rVV10 by our DFT code.", "cubic_cell_side_angstrom": 14.647, "positions_angstrom": {"Ge": [[13.3, 2.58, 13.06], [12.11, 9.68, 0.85], [5.55, 13.42, 9.75], [4.86, 2.09, 2.67], [10.02, 11.51, 3.97], [11.7, 1.93, 1.18], [5.6, 3.35, 13.27], [12.43, 12.12, 4.44], [8.5, 7.39, 9.63], [12.6, 0.79, 11.54], [7.17, 14.26, 8.05]], "Sb": [[11.41, 4.11, 14.25], [0.49, 3.16, 11.15], [14.15, 13.16, 14.25], [11.62, 6.53, 7.36], [6.38, 14.19, 12.17], [4.97, 8.37, 6.81], [13.57, 4.96, 8.77], [1.16, 5.76, 7.16], [11.95, 2.58, 5.55], [12.58, 6.33, 1.04], [7.55, 11.52, 12.06], [8.9, 8.12, 5.55], [4.32, 10.03, 2.86], [2.56, 2.74, 13.08], [8.79, 0.77, 10.85], [7.95, 9.6, 1.43], [11.97, 7.13, 11.95], [13.77, 9.19, 8.9], [0.47, 0.26, 10.62], [11.49, 9.7, 10.66], [8.36, 6.0, 13.3], [1.22, 4.42, 2.7], [2.45, 11.75, 8.41], [8.14, 1.63, 2.18], [9.82, 12.67, 14.23], [1.96, 7.04, 3.76], [6.6, 5.35, 2.57], [3.81, 11.6, 13.03], [0.83, 12.77, 2.17], [11.98, 13.96, 8.29], [9.86, 4.43, 6.35], [4.04, 3.56, 6.28], [4.64, 5.79, 10.09], [1.04, 8.89, 0.14], [14.19, 1.25, 0.55], [4.41, 6.15, 5.05], [10.99, 0.8, 3.55], [1.04, 13.05, 6.22], [3.49, 14.63, 5.89], [7.52, 13.8, 5.42], [14.55, 6.96, 10.63], [13.11, 4.87, 3.47]], "Se": [[11.88, 12.29, 1.12], [6.32, 11.06, 14.38], [3.28, 7.74, 9.09], [12.7, 11.66, 6.72], [4.36, 4.18, 1.68], [10.37, 9.19, 3.52], [9.53, 9.42, 8.95], [8.41, 4.0, 1.17], [7.5, 3.97, 11.9], [4.41, 2.14, 11.38], [3.08, 11.74, 1.18], [6.55, 6.95, 0.39], [13.53, 9.59, 13.39], [6.0, 0.65, 1.14], [13.33, 14.3, 3.89], [6.66, 8.73, 4.44], [9.04, 13.31, 9.27], [10.49, 0.53, 6.53], [11.58, 1.77, 9.63], [6.49, 2.62, 4.32], [3.3, 14.07, 9.21], [3.52, 7.74, 1.75], [8.44, 12.21, 2.32], [8.89, 11.69, 6.08], [9.48, 5.89, 4.23]], "Te": [[1.29, 3.39, 5.45], [0.27, 11.45, 10.2], [9.82, 9.35, 13.99], [2.7, 9.9, 5.18], [11.38, 13.1, 11.81], [9.68, 0.9, 14.34], [7.22, 2.09, 8.82], [7.13, 6.36, 7.65], [5.37, 10.83, 10.22], [10.27, 5.55, 10.21], [3.64, 5.51, 12.82], [0.5, 6.05, 14.56], [2.14, 14.16, 13.24], [13.48, 7.09, 5.17], [2.74, 3.85, 8.81], [14.49, 0.61, 7.63], [6.86, 7.79, 11.62], [2.66, 9.07, 12.51], [2.72, 0.79, 3.27], [14.12, 10.47, 3.21], [5.09, 12.34, 5.42]]}}, "density": {"method": "The volume that VASP's r²SCAN+rVV10 gave after the learned potential's quench.", "known_error": "It was about 4% under the measured density in 32 chalcogenide glasses and films.", "g_per_cm3": 5.58}, "thermal_conductivity": {"method": "Calculated by the harmonic theory of Allen and Feldman, in r²SCAN+rVV10 without spin, by our plane-wave PAW DFT code. That relaxed the cell's atoms again at its volume, to 0.003 eV/Å, and found its force constants by perturbation theory, at 300 eV and Γ. They were interpolated to 4×4×4 wavevectors, with the long-ranged forces of the Born charges. A mode's diffusivity sums its couplings to the others by the heat flux, and we gave that sum's delta function a Gaussian's standard deviation of 0.32 meV, which is four spacings of the lower half of the modes. The modes have Bose–Einstein statistics, and the structure is frozen at every temperature. Anharmonicity, the long free paths of sound waves, any electrons' heat and a film's interfaces are left out.", "known_error": "It usually reads low, and it failed its check on changes. For about 35 chalcogenide glasses and films at room temperature, it gave a median of about 0.75 of the measured value, and 0.6 to 1.15 for eight in ten. Most bulk selenides read about 0.7, as did Ge₂Sb₂Te₅, the best-measured film, while one laboratory's films and two Te-rich glasses mostly read high. It followed the changes among bulk Ge–Ga–Se glasses, but among like tellurides it did worse than assuming none. Other temperatures are unchecked, and many such glasses soften or crystallise below 600 K.", "at_300_k_w_per_m_k": 0.163, "along_x_y_and_z_at_300_k_w_per_m_k": [0.186, 0.134, 0.17], "by_temperature_w_per_m_k": {"100 K": 0.151, "150 K": 0.158, "200 K": 0.161, "250 K": 0.162, "300 K": 0.163, "400 K": 0.164, "500 K": 0.164, "600 K": 0.165}}, "dielectric_response": {"method": "Perturbation theory in r²SCAN+rVV10 by our DFT code, on one shifted k-point, with the ions' part from the harmonic modes at Γ. One soft mode can dominate that part in a cell.", "known_error": "These weren't checked against measurements, and defect levels in a quenched cell's gap can inflate them. In 99 chalcogenide cells the electronic constant was a median 6% above that of a method in VASP, and the static one 9%. In this cell, the program warned that the k-points may be too few for this response.", "electronic_dielectric_constant": 17.3, "static_dielectric_constant": 45.9, "mean_born_charges_e": {"Ge": 1.9, "Sb": 2.08, "Se": -2.6, "Te": -2.06}}, "notes_on_the_results": {"remarks": ["1 of the 6 melts showed Bragg peaks at first, and ended amorphous only when cooled again, faster."]}, "run_times": ["r²SCAN+rVV10 relaxation, perturbation theory with a field and Allen–Feldman sums in our DFT code (99 atoms): 1,237 s on 16 vCPUs (AMD EPYC)."]}